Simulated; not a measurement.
{"series": "Core levels after adsorption of SiH(NMe2)3 on hydroxylated amorphous oxides", "what_changes": "the oxide", "about": "These values are gathered from the members' own records, and the series may have further members that aren't given here. A pair of members is compared in the methods that have both. The methods disagree on it if two put it in opposite orders, each by more than any stated margin, and it's otherwise too close to tell if one is within that margin. Signs are counted likewise. A percentage is null where the mean size is within the margin. Agreement between methods doesn't show that they're right.", "quantities": [{"quantity": "Si 2p3/2 binding energy from the clean face's vacuum level, in eV", "methods_and_checks": ["Plane-wave PAW DFT in VASP 6.6.1, as the difference of total energies with and without a core hole, corrected on a surface for the hole's periodic images. Each functional takes the same structure, which r²SCAN+rVV10 in our DFT code relaxed, mostly from a learned potential's proposal. Each element's binding energies are tied to one measured line, so the functionals' agreement on their size shows little, and it's their changes between members that test them. The runs have a frozen core, and on our test molecules r²SCAN's 2p shifts of Al, Si, P and S were on average 6 to 7% larger than all-electron PySCF's, by up to 0.6 eV, and some metals' were off by as large a share or more. A small shift whose initial- and final-state parts nearly cancel can be off by a larger one. A member with unlike atoms of an element gives the sort that its note names. Unless the quantity names an element, that atom can be of another element from one member to the next, as the one that binds comes first. Outside metals each face has its own zero, its vacuum level, so a change of binding energy between faces includes that of their potentials, and spectra wouldn't show it as it stands. Members can differ in their site and coverage, and their own records have the known errors."], "members": [{"member": "amorphous Al₂O₃ with 7.2 OH per nm²", "note": "2p3/2 of Si in SiH(NMe2)3, bonded to H and 3 N; its sort is unchecked against measurements", "r²SCAN": 107.05, "HSE06": 107.13, "PBEsol": 106.91}, {"member": "amorphous SiO₂ with 4.1 OH per nm²", "note": "2p3/2 of Si in SiH(NMe2)3 (which has no bond to the surface), bonded to H and 3 N; its sort is unchecked against measurements", "r²SCAN": 106.75, "HSE06": 106.79, "PBEsol": 106.62}, {"member": "amorphous InGaZnO₄ with 6.9 OH per nm²", "note": "2p3/2 of Si in SiH(NMe2)3, bonded to H and 3 N, and to O of the surface; its sort is unchecked against measurements", "r²SCAN": 106.07, "HSE06": 106.18, "PBEsol": 105.88}], "agreement": {"margin": 0.1, "all methods": {"on_each_member's_sign": {"agree": 3, "disagree": 0}, "on_each_pair's_order": {"agree": 3, "disagree": 0}}, "HSE06 against r²SCAN": {"on_each_member's_sign": {"agree": 3, "disagree": 0}, "on_each_pair's_order": {"agree": 3, "disagree": 0}, "mean_difference": 0.0767, "mean_absolute_difference_as_percent_of_the_mean_size": 0.1, "mean_absolute_difference_in_changes_between_members_as_percent_of_their_mean_size": 7.1}, "PBEsol against r²SCAN": {"on_each_member's_sign": {"agree": 3, "disagree": 0}, "on_each_pair's_order": {"agree": 3, "disagree": 0}, "mean_difference": -0.153, "mean_absolute_difference_as_percent_of_the_mean_size": 0.1, "mean_absolute_difference_in_changes_between_members_as_percent_of_their_mean_size": 6.1}}}, {"quantity": "shift from free SiH(NMe2)3's Si bonded to H and 3 N, in eV", "methods_and_checks": ["Plane-wave PAW DFT in VASP 6.6.1, as the difference of total energies with and without a core hole, corrected on a surface for the hole's periodic images. Each functional takes the same structure, which r²SCAN+rVV10 in our DFT code relaxed, mostly from a learned potential's proposal. Each element's binding energies are tied to one measured line, so the functionals' agreement on their size shows little, and it's their changes between members that test them. The runs have a frozen core, and on our test molecules r²SCAN's 2p shifts of Al, Si, P and S were on average 6 to 7% larger than all-electron PySCF's, by up to 0.6 eV, and some metals' were off by as large a share or more. A small shift whose initial- and final-state parts nearly cancel can be off by a larger one. A member with unlike atoms of an element gives the sort that its note names. Unless the quantity names an element, that atom can be of another element from one member to the next, as the one that binds comes first. Outside metals each face has its own zero, its vacuum level, so a change of binding energy between faces includes that of their potentials, and spectra wouldn't show it as it stands. Members can differ in their site and coverage, and their own records have the known errors."], "members": [{"member": "amorphous Al₂O₃ with 7.2 OH per nm²", "note": "2p3/2 of Si in SiH(NMe2)3, bonded to H and 3 N; counted from free SiH(NMe2)3's Si bonded to H and 3 N; its sort is unchecked against measurements", "r²SCAN": 0.89, "HSE06": 0.93, "PBEsol": 0.82}, {"member": "amorphous SiO₂ with 4.1 OH per nm²", "note": "2p3/2 of Si in SiH(NMe2)3 (which has no bond to the surface), bonded to H and 3 N; counted from free SiH(NMe2)3's Si bonded to H and 3 N; its sort is unchecked against measurements", "r²SCAN": 0.59, "HSE06": 0.58, "PBEsol": 0.54}, {"member": "amorphous InGaZnO₄ with 6.9 OH per nm²", "note": "2p3/2 of Si in SiH(NMe2)3, bonded to H and 3 N, and to O of the surface; counted from free SiH(NMe2)3's Si bonded to H and 3 N; its sort is unchecked against measurements", "r²SCAN": -0.09, "HSE06": -0.02, "PBEsol": -0.21}], "agreement": {"margin": 0.1, "all methods": {"on_each_member's_sign": {"agree": 2, "disagree": 0, "too_close_to_tell": 1}, "on_each_pair's_order": {"agree": 3, "disagree": 0}}, "HSE06 against r²SCAN": {"on_each_member's_sign": {"agree": 2, "disagree": 0, "too_close_to_tell": 1}, "on_each_pair's_order": {"agree": 3, "disagree": 0}, "mean_difference": 0.0333, "mean_absolute_difference_as_percent_of_the_mean_size": 7.6, "mean_absolute_difference_in_changes_between_members_as_percent_of_their_mean_size": 8.2}, "PBEsol against r²SCAN": {"on_each_member's_sign": {"agree": 2, "disagree": 0, "too_close_to_tell": 1}, "on_each_pair's_order": {"agree": 3, "disagree": 0}, "mean_difference": -0.08, "mean_absolute_difference_as_percent_of_the_mean_size": 15.3, "mean_absolute_difference_in_changes_between_members_as_percent_of_their_mean_size": 7.1}}}, {"quantity": "N 1s binding energy from the clean face's vacuum level, in eV", "methods_and_checks": ["Plane-wave PAW DFT in VASP 6.6.1, as the difference of total energies with and without a core hole, corrected on a surface for the hole's periodic images. Each functional takes the same structure, which r²SCAN+rVV10 in our DFT code relaxed, mostly from a learned potential's proposal. Each element's binding energies are tied to one measured line, so the functionals' agreement on their size shows little, and it's their changes between members that test them. The runs have a frozen core, and on our test molecules r²SCAN's 2p shifts of Al, Si, P and S were on average 6 to 7% larger than all-electron PySCF's, by up to 0.6 eV, and some metals' were off by as large a share or more. A small shift whose initial- and final-state parts nearly cancel can be off by a larger one. A member with unlike atoms of an element gives the sort that its note names. Unless the quantity names an element, that atom can be of another element from one member to the next, as the one that binds comes first. Outside metals each face has its own zero, its vacuum level, so a change of binding energy between faces includes that of their potentials, and spectra wouldn't show it as it stands. Members can differ in their site and coverage, and their own records have the known errors."], "members": [{"member": "amorphous Al₂O₃ with 7.2 OH per nm²", "note": "1s of N in SiH(NMe2)3, bonded to 2 C and Si, and to Al of the surface; its sort is unchecked against measurements", "r²SCAN": 404.98, "HSE06": 405.06, "PBEsol": 405.04}, {"member": "amorphous SiO₂ with 4.1 OH per nm²", "note": "1s of N in SiH(NMe2)3 (which has no bond to the surface), bonded to 2 C and Si; the mean of 1 at 403.99 and 2 at 404.35 in r²SCAN; its sort is unchecked against measurements", "r²SCAN": 404.23, "HSE06": 404.26, "PBEsol": 404.35}, {"member": "amorphous InGaZnO₄ with 6.9 OH per nm²", "note": "1s of N in SiH(NMe2)3, bonded to 2 C and Si, and to Ga of the surface; its sort is unchecked against measurements", "r²SCAN": 404.1, "HSE06": 404.21, "PBEsol": 404.18}], "agreement": {"margin": 0.1, "all methods": {"on_each_member's_sign": {"agree": 3, "disagree": 0}, "on_each_pair's_order": {"agree": 2, "disagree": 0, "too_close_to_tell": 1}}, "HSE06 against r²SCAN": {"on_each_member's_sign": {"agree": 3, "disagree": 0}, "on_each_pair's_order": {"agree": 2, "disagree": 0, "too_close_to_tell": 1}, "mean_difference": 0.0733, "mean_absolute_difference_as_percent_of_the_mean_size": 0.0, "mean_absolute_difference_in_changes_between_members_as_percent_of_their_mean_size": 9.1}, "PBEsol against r²SCAN": {"on_each_member's_sign": {"agree": 3, "disagree": 0}, "on_each_pair's_order": {"agree": 3, "disagree": 0}, "mean_difference": 0.0867, "mean_absolute_difference_as_percent_of_the_mean_size": 0.0, "mean_absolute_difference_in_changes_between_members_as_percent_of_their_mean_size": 6.8}}}, {"quantity": "shift from free SiH(NMe2)3's N bonded to 2 C and Si, in eV", "methods_and_checks": ["Plane-wave PAW DFT in VASP 6.6.1, as the difference of total energies with and without a core hole, corrected on a surface for the hole's periodic images. Each functional takes the same structure, which r²SCAN+rVV10 in our DFT code relaxed, mostly from a learned potential's proposal. Each element's binding energies are tied to one measured line, so the functionals' agreement on their size shows little, and it's their changes between members that test them. The runs have a frozen core, and on our test molecules r²SCAN's 2p shifts of Al, Si, P and S were on average 6 to 7% larger than all-electron PySCF's, by up to 0.6 eV, and some metals' were off by as large a share or more. A small shift whose initial- and final-state parts nearly cancel can be off by a larger one. A member with unlike atoms of an element gives the sort that its note names. Unless the quantity names an element, that atom can be of another element from one member to the next, as the one that binds comes first. Outside metals each face has its own zero, its vacuum level, so a change of binding energy between faces includes that of their potentials, and spectra wouldn't show it as it stands. Members can differ in their site and coverage, and their own records have the known errors."], "members": [{"member": "amorphous Al₂O₃ with 7.2 OH per nm²", "note": "1s of N in SiH(NMe2)3, bonded to 2 C and Si, and to Al of the surface; counted from free SiH(NMe2)3's N bonded to 2 C and Si; its sort is unchecked against measurements", "r²SCAN": 1.22, "HSE06": 1.26, "PBEsol": 1.11}, {"member": "amorphous SiO₂ with 4.1 OH per nm²", "note": "1s of N in SiH(NMe2)3 (which has no bond to the surface), bonded to 2 C and Si; the mean of 1 at 0.23 and 2 at 0.61 in r²SCAN; counted from free SiH(NMe2)3's N bonded to 2 C and Si; its sort is unchecked against measurements", "r²SCAN": 0.49, "HSE06": 0.47, "PBEsol": 0.44}, {"member": "amorphous InGaZnO₄ with 6.9 OH per nm²", "note": "1s of N in SiH(NMe2)3, bonded to 2 C and Si, and to Ga of the surface; counted from free SiH(NMe2)3's N bonded to 2 C and Si; its sort is unchecked against measurements", "r²SCAN": 0.37, "HSE06": 0.44, "PBEsol": 0.28}], "agreement": {"margin": 0.1, "all methods": {"on_each_member's_sign": {"agree": 3, "disagree": 0}, "on_each_pair's_order": {"agree": 2, "disagree": 0, "too_close_to_tell": 1}}, "HSE06 against r²SCAN": {"on_each_member's_sign": {"agree": 3, "disagree": 0}, "on_each_pair's_order": {"agree": 2, "disagree": 0, "too_close_to_tell": 1}, "mean_difference": 0.03, "mean_absolute_difference_as_percent_of_the_mean_size": 6.3, "mean_absolute_difference_in_changes_between_members_as_percent_of_their_mean_size": 10.6}, "PBEsol against r²SCAN": {"on_each_member's_sign": {"agree": 3, "disagree": 0}, "on_each_pair's_order": {"agree": 3, "disagree": 0}, "mean_difference": -0.0833, "mean_absolute_difference_as_percent_of_the_mean_size": 12.0, "mean_absolute_difference_in_changes_between_members_as_percent_of_their_mean_size": 7.1}}}, {"quantity": "C 1s binding energy from the clean face's vacuum level, in eV", "methods_and_checks": ["Plane-wave PAW DFT in VASP 6.6.1, as the difference of total energies with and without a core hole, corrected on a surface for the hole's periodic images. Each functional takes the same structure, which r²SCAN+rVV10 in our DFT code relaxed, mostly from a learned potential's proposal. Each element's binding energies are tied to one measured line, so the functionals' agreement on their size shows little, and it's their changes between members that test them. The runs have a frozen core, and on our test molecules r²SCAN's 2p shifts of Al, Si, P and S were on average 6 to 7% larger than all-electron PySCF's, by up to 0.6 eV, and some metals' were off by as large a share or more. A small shift whose initial- and final-state parts nearly cancel can be off by a larger one. A member with unlike atoms of an element gives the sort that its note names. Unless the quantity names an element, that atom can be of another element from one member to the next, as the one that binds comes first. Outside metals each face has its own zero, its vacuum level, so a change of binding energy between faces includes that of their potentials, and spectra wouldn't show it as it stands. Members can differ in their site and coverage, and their own records have the known errors."], "members": [{"member": "amorphous Al₂O₃ with 7.2 OH per nm²", "note": "1s of C in SiH(NMe2)3, bonded to 3 H and N; its sort is unchecked against measurements", "r²SCAN": 291.32, "HSE06": 291.36, "PBEsol": 291.22}, {"member": "amorphous SiO₂ with 4.1 OH per nm²", "note": "1s of C in SiH(NMe2)3 (which has no bond to the surface), bonded to 3 H and N; its sort is unchecked against measurements", "r²SCAN": 291.09, "HSE06": 291.11, "PBEsol": 291.0}, {"member": "amorphous InGaZnO₄ with 6.9 OH per nm²", "note": "1s of C in SiH(NMe2)3, bonded to 3 H and N; its sort is unchecked against measurements", "r²SCAN": 290.33, "HSE06": 290.38, "PBEsol": 290.25}], "agreement": {"margin": 0.1, "all methods": {"on_each_member's_sign": {"agree": 3, "disagree": 0}, "on_each_pair's_order": {"agree": 3, "disagree": 0}}, "HSE06 against r²SCAN": {"on_each_member's_sign": {"agree": 3, "disagree": 0}, "on_each_pair's_order": {"agree": 3, "disagree": 0}, "mean_difference": 0.0367, "mean_absolute_difference_as_percent_of_the_mean_size": 0.0, "mean_absolute_difference_in_changes_between_members_as_percent_of_their_mean_size": 3.0}, "PBEsol against r²SCAN": {"on_each_member's_sign": {"agree": 3, "disagree": 0}, "on_each_pair's_order": {"agree": 3, "disagree": 0}, "mean_difference": -0.09, "mean_absolute_difference_as_percent_of_the_mean_size": 0.0, "mean_absolute_difference_in_changes_between_members_as_percent_of_their_mean_size": 2.0}}}, {"quantity": "shift from free SiH(NMe2)3's C bonded to 3 H and N, in eV", "methods_and_checks": ["Plane-wave PAW DFT in VASP 6.6.1, as the difference of total energies with and without a core hole, corrected on a surface for the hole's periodic images. Each functional takes the same structure, which r²SCAN+rVV10 in our DFT code relaxed, mostly from a learned potential's proposal. Each element's binding energies are tied to one measured line, so the functionals' agreement on their size shows little, and it's their changes between members that test them. The runs have a frozen core, and on our test molecules r²SCAN's 2p shifts of Al, Si, P and S were on average 6 to 7% larger than all-electron PySCF's, by up to 0.6 eV, and some metals' were off by as large a share or more. A small shift whose initial- and final-state parts nearly cancel can be off by a larger one. A member with unlike atoms of an element gives the sort that its note names. Unless the quantity names an element, that atom can be of another element from one member to the next, as the one that binds comes first. Outside metals each face has its own zero, its vacuum level, so a change of binding energy between faces includes that of their potentials, and spectra wouldn't show it as it stands. Members can differ in their site and coverage, and their own records have the known errors."], "members": [{"member": "amorphous Al₂O₃ with 7.2 OH per nm²", "note": "1s of C in SiH(NMe2)3, bonded to 3 H and N; counted from free SiH(NMe2)3's C bonded to 3 H and N; its sort is unchecked against measurements", "r²SCAN": 0.19, "HSE06": 0.22, "PBEsol": 0.11}, {"member": "amorphous SiO₂ with 4.1 OH per nm²", "note": "1s of C in SiH(NMe2)3 (which has no bond to the surface), bonded to 3 H and N; counted from free SiH(NMe2)3's C bonded to 3 H and N; its sort is unchecked against measurements", "r²SCAN": -0.04, "HSE06": -0.03, "PBEsol": -0.11}, {"member": "amorphous InGaZnO₄ with 6.9 OH per nm²", "note": "1s of C in SiH(NMe2)3, bonded to 3 H and N; counted from free SiH(NMe2)3's C bonded to 3 H and N; its sort is unchecked against measurements", "r²SCAN": -0.8, "HSE06": -0.76, "PBEsol": -0.86}], "agreement": {"margin": 0.1, "all methods": {"on_each_member's_sign": {"agree": 2, "disagree": 0, "too_close_to_tell": 1}, "on_each_pair's_order": {"agree": 3, "disagree": 0}}, "HSE06 against r²SCAN": {"on_each_member's_sign": {"agree": 2, "disagree": 0, "too_close_to_tell": 1}, "on_each_pair's_order": {"agree": 3, "disagree": 0}, "mean_difference": 0.0267, "mean_absolute_difference_as_percent_of_the_mean_size": 7.8, "mean_absolute_difference_in_changes_between_members_as_percent_of_their_mean_size": 3.0}, "PBEsol against r²SCAN": {"on_each_member's_sign": {"agree": 2, "disagree": 0, "too_close_to_tell": 1}, "on_each_pair's_order": {"agree": 3, "disagree": 0}, "mean_difference": -0.07, "mean_absolute_difference_as_percent_of_the_mean_size": 20.4, "mean_absolute_difference_in_changes_between_members_as_percent_of_their_mean_size": 2.0}}}, {"quantity": "shift from the substrate's own line, of a surface atom that the species has changed, in eV", "methods_and_checks": ["Plane-wave PAW DFT in VASP 6.6.1, as the difference of total energies with and without a core hole, corrected on a surface for the hole's periodic images. Each functional takes the same structure, which r²SCAN+rVV10 in our DFT code relaxed, mostly from a learned potential's proposal. Each element's binding energies are tied to one measured line, so the functionals' agreement on their size shows little, and it's their changes between members that test them. The runs have a frozen core, and on our test molecules r²SCAN's 2p shifts of Al, Si, P and S were on average 6 to 7% larger than all-electron PySCF's, by up to 0.6 eV, and some metals' were off by as large a share or more. A small shift whose initial- and final-state parts nearly cancel can be off by a larger one. A member with unlike atoms of an element gives the sort that its note names. Unless the quantity names an element, that atom can be of another element from one member to the next, as the one that binds comes first. Outside metals each face has its own zero, its vacuum level, so a change of binding energy between faces includes that of their potentials, and spectra wouldn't show it as it stands. Members can differ in their site and coverage, and their own records have the known errors."], "members": [{"member": "amorphous Al₂O₃ with 7.2 OH per nm²", "note": "2p3/2 of surface Al bonded to 5 O, and to N of the species; its sort is unchecked against measurements", "r²SCAN": 0.64, "HSE06": 0.67, "PBEsol": 0.59}, {"member": "amorphous InGaZnO₄ with 6.9 OH per nm²", "note": "1s of surface O bonded to H and Ga, and to Si of the species; its sort is unchecked against measurements", "r²SCAN": 1.87, "HSE06": 1.87, "PBEsol": 1.72}], "agreement": {"margin": 0.1, "all methods": {"on_each_member's_sign": {"agree": 2, "disagree": 0}, "on_each_pair's_order": {"agree": 1, "disagree": 0}}, "HSE06 against r²SCAN": {"on_each_member's_sign": {"agree": 2, "disagree": 0}, "on_each_pair's_order": {"agree": 1, "disagree": 0}, "mean_difference": 0.015, "mean_absolute_difference_as_percent_of_the_mean_size": 1.2, "mean_absolute_difference_in_changes_between_members_as_percent_of_their_mean_size": 2.4}, "PBEsol against r²SCAN": {"on_each_member's_sign": {"agree": 2, "disagree": 0}, "on_each_pair's_order": {"agree": 1, "disagree": 0}, "mean_difference": -0.1, "mean_absolute_difference_as_percent_of_the_mean_size": 8.0, "mean_absolute_difference_in_changes_between_members_as_percent_of_their_mean_size": 8.1}}}]}